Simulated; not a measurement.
{"formula": "AcZnPuO6", "space_group": "P312", "property": "electric field gradients and quadrupole couplings", "method": {"name": "r²SCAN+U (U = 1 eV on Pu)", "program": "dft", "known_error": "In our tests on 74 crystals, none a known magnet or with a U, 83 quadrupole couplings lay typically 10% from the measured ones, but small ones can be far off, and in four salts with nearly degenerate d orbitals Fe's Mössbauer splittings were mostly 1.6 to 3 times too large."}, "notes": ["The gradients are for atoms at rest. Vzz is the tensor's principal value of largest size. A coupling is the size of eQVzz/h, for the isotope's tabulated quadrupole moment Q (Stone, IAEA, INDC(NDS)-0833, 2021).", "Spin–orbit coupling is left out, which can move the gradients at and beside Pu. In our tests it moved some heavy elements' by next to nothing, and Bi's in Bi₂Se₃ by over half.", "We haven't compared a gradient at Ac with measurement, so the known error doesn't cover it.", "The gradients are those of the magnetic state, whose order, uneven filling of the orbitals or slight distortion can give a site a gradient or an asymmetry that the structure's symmetry forbids. Where it makes a site's atoms differ, the largest is given. An NQR line leaves out the hyperfine field of that order, which would split it.", "The remaining notes are on the crystal's structure and ground state.", "With spin–orbit coupling a gap in r²SCAN+U is usually too narrow, so it needn't be nearer the real one than the gap without.", "r²SCAN+U can choose the wrong magnetic order, or give one to a crystal that really has none."], "caution": "The crystal's structure or ground state is in some doubt; see the notes after the results.", "structure": {"cell": {"a": 5.362, "c": 5.458}, "sites": [["Zn", "1a", 0, 0, 0], ["Ac", "1d", "1/3", "2/3", 0.5], ["Pu", "1e", "2/3", "1/3", 0], ["O", "6l", 0.3484, 0.0386, 0.2092]], "relaxed_in": "r²SCAN+U (U = 1 eV on Pu)", "starting_structure": "a calculated one from the Alexandria database"}, "values": {"sites": {"Zn": {"Vzz_1e21_V_per_m2": 1.01, "asymmetry": 0.0, "Vzz_axis": "along c", "isotope": "67Zn", "quadrupole_coupling_size_MHz": 2.98, "highest_NQR_line_MHz": 0.895}, "Ac": {"Vzz_1e21_V_per_m2": -25.5, "asymmetry": 0.0}, "Pu": {"Vzz_1e21_V_per_m2": null}, "O": {"Vzz_1e21_V_per_m2": 4.39, "asymmetry": 0.65, "isotope": "17O", "quadrupole_coupling_size_MHz": 2.72, "highest_NQR_line_MHz": 0.762}}}, "ground_state": {"method": "r²SCAN+U", "program": "dft", "energy_above_hull_meV_per_atom": 90, "magnetic_order": "ferromagnetic", "kind_of_order_is_decided_in_this_method": false}, "notes_on_the_results": {"notes": ["In 10²¹ V/m², Vzz comes out as −2.33 (asymmetry 0.00) at Pu. That isn't given as a value, since the f shell may be partly filled, and this calculation can't be relied on for which of its orbitals are filled.", "The remaining notes are on the crystal's structure and ground state.", "The ground state's moments on plutonium are the spins alone, without the orbital moments that spin–orbit coupling brings. The real moments on plutonium, and their order, may be quite different, or they may vanish.", "The magnetic order is undecided, since the lowest states are too close to rank with confidence.", "The gap depends on the order: in r²SCAN+U and on the same k-points, another state, with opposed spins and no net moment, has a gap that is 0.06 eV wider.", "The electrons with a U may settle in several states, and this is the lowest that a search found in this cell."]}, "run_times": {"this_property": ["r²SCAN+U single point with electric field gradients (9 atoms, 392 k-points, spin-polarised): 94 s on 4 vCPUs (Intel Xeon)."]}}